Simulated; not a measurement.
{"formula": "ZrPt2Zn3", "space_group": "P6/mmm", "property": "orbital make-up of the electronic states", "method": {"name": "r²SCAN, with Löwdin's projections of the states", "program": "our DFT code", "known_error": "In our tests on 61 crystals, our DFT code and VASP agreed within 0.05 eV on a centre and 1 point on a share nine times in ten, but another choice of orbitals often changes a share by 10 to 60% of itself, and typically moves a centre by 0.1 eV, or by 0.3 for an early metal's d and 0.7 for a metal's p."}, "notes": ["Our DFT code projects the states on free atoms' orbitals, made orthogonal by Löwdin's method, and our own script averages over energy, so counts and shares are approximate.", "A shell's centre is the mean energy of the middle 80% of its filled states, over all its element's atoms, and its marks are the means around their 10% and 90% points. Its count includes its share of the bonds, so a formally empty shell has one too.", "In our tests against measurement (in arXiv:1505.05245 and arXiv:2007.11150), r²SCAN put the d states of Zn and Cd 1.6 to 3.2 eV too high.", "Energies are from the Fermi level, and states are counted down to −12 eV, or −17 for Zr 4d and Zn 3d. A shell may have gaps between its marks, so its centre is a mean and needn't be a level. Weight in a distant band can pull a mark far out, and the centre too.", "Densities of states are of both spins, and are converged to about 5%, except beside narrow peaks and in dips. Those at the Fermi level are averaged over about 0.1 eV, so beside a steep edge they take in its tail.", "These states are calculated without spin–orbit coupling, which would split Pt 5d."], "caution": "Some of these results are doubtful; see the notes after them.", "values": {"filled_shells": {"Zr 4d": {"electrons_per_atom": 3.1, "centre_eV": -2.26, "lower_mark_eV": -6.0, "upper_mark_eV": -0.3}, "Pt 5d": {"electrons_per_atom": 9.2, "centre_eV": -3.7, "lower_mark_eV": -5.9, "upper_mark_eV": -1.9}, "Zn 3d": {"electrons_per_atom": 10.0, "centre_eV": -7.59, "lower_mark_eV": -8.2, "upper_mark_eV": -6.8}}, "states_at_the_fermi_level_per_eV_per_atom": 0.54, "mean_states_per_eV_per_atom_in_ranges_from_the_fermi_level": {"−1.5 to 0 eV": 0.44, "−0.3 to 0 eV": 0.44, "0 to 0.3 eV": 0.41, "0 to 1.5 eV": 0.33}, "shares_at_the_fermi_level_percent": {"Zr 4d": 37, "Pt 5d": 14, "Zn 3d": 1, "the rest": 48}, "states_at_the_fermi_level_per_eV_per_atom_of_its_element": {"Zr 4d": 1.22, "Pt 5d": 0.22, "Zn 3d": 0.015}}, "structure": {"cell": {"a": 5.068, "c": 4.32}, "sites": [["Zr", "1a", 0, 0, 0], ["Pt", "2c", "1/3", "2/3", 0], ["Zn", "3g", 0.5, 0, 0.5]], "relaxed_in": "r²SCAN", "starting_structure": "a calculated one from the Alexandria database"}, "ground_state": {"method": "r²SCAN", "program": "our DFT code", "energy_above_hull_meV_per_atom": 24, "magnetic_order": "none"}, "notes_on_the_results": {"notes": ["Within 1.5 eV of the Fermi level the density of states, per eV and atom and averaged over about 0.1 eV, is highest (0.70) at the lower end of that range. Within 1.5 eV of the Fermi level it is lowest (0.21) at +0.40 eV.", "The rest of the states lies in shells that aren't named, such as most elements' outer s, or in no orbital, as between the atoms. At the Fermi level it is so large that the named shells are a poor description. Most metals' empty p shells aren't projected on, so their neighbours' counts and shares take in part of that weight."]}, "run_times": {"this_property": ["Our DFT code, r²SCAN single point with density of states (6 atoms, 8×8×8 k-mesh, 15×15×15 k-mesh for the density of states): 24 s on 4 vCPUs (AMD EPYC)."]}}